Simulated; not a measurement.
{"formula": "LiSrPuBr6", "space_group": "P-31c", "property": "Bader charges", "method": {"name": "r²SCAN+U (U = 1 eV on Pu), with Bader's analysis of the density", "program": "our DFT code", "known_error": "In our tests on over 100 crystals, our DFT code's and VASP's mean charges of an element differed by 0.01 e in the median, and by about 0.3 e at most, in perchlorates, where our DFT code's match a calculation with all the electrons."}, "notes": ["A Bader charge is not an oxidation state: in a salt it's usually smaller, and in an alloy it also counts how the atoms share the space.", "Our own script averages the atoms' charges, and gives any maximum of the density on a bond between two like atoms of a non-metal or metalloid to those atoms.", "The values leave out spin–orbit coupling.", "The remaining notes are on the crystal's structure and ground state.", "With spin–orbit coupling a gap in r²SCAN+U is usually too narrow, so it needn't be nearer the real one than the gap without.", "r²SCAN+U can choose the wrong magnetic order, or give one to a crystal that really has none."], "caution": "The crystal's structure or ground state is in some doubt; see the notes after the results.", "values": {"mean_charges_e": {"Li": 0.92, "Sr": 1.62, "Pu": 1.97, "Br": -0.75}, "mean_basin_volumes_Å3": {"Li": 4.0, "Sr": 20.2, "Pu": 21.5, "Br": 41.7}}, "structure": {"cell": {"a": 7.191, "c": 13.352}, "sites": [["Li", "2c", "1/3", "2/3", 0.25], ["Sr", "2b", 0, 0, 0], ["Pu", "2d", "2/3", "1/3", 0.25], ["Br", "12i", 0.0126, 0.3577, 0.1304]], "relaxed_in": "r²SCAN+U (U = 1 eV on Pu)", "starting_structure": "a calculated one from the Alexandria database"}, "ground_state": {"method": "r²SCAN+U", "program": "our DFT code", "energy_above_hull_meV_per_atom": 19, "magnetic_order": "ferromagnetic", "kind_of_order_is_decided_in_this_method": false}, "notes_on_the_results": {"notes": ["The remaining notes are on the crystal's structure and ground state.", "The ground state's moments on plutonium are the spins alone, without the orbital moments that spin–orbit coupling brings. The real moments on plutonium, and their order, may be quite different, or they may vanish.", "The magnetic order is undecided, since the lowest states are too close to rank with confidence. The spins lie 7.2 Å or more apart and hardly couple, so they would be paramagnetic at all but the lowest temperatures.", "An order of the f orbitals strains the crystal by up to 0.4%, which is averaged out in the structure that is given."]}, "run_times": {"this_property": ["Our DFT code, r²SCAN+U single point with Bader charges (18 atoms, 60 k-points, spin-polarised): 69 s on 16 vCPUs (Intel Xeon)."]}}